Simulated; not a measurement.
{"formula": "Y2Ag3Zn", "space_group": "Pmm2", "property": "Bader charges", "method": {"name": "r²SCAN, with Bader's analysis of the density", "program": "our DFT code", "known_error": "In our tests on over 100 crystals, our DFT code's and VASP's mean charges of an element differed by 0.01 e in the median, and by about 0.3 e at most, in perchlorates, where our DFT code's match a calculation with all the electrons."}, "notes": ["Sites are numbered by element in the order of the structure's list, and are given only where an element's atoms differ by 0.05 e or more.", "A Bader charge is not an oxidation state: in a salt it's usually smaller, and in an alloy it also counts how the atoms share the space.", "Our own script averages the atoms' charges, and gives any maximum of the density on a bond between two like atoms of a non-metal or metalloid to those atoms.", "Electrons between the atoms, as in an electride, count as an atom's unless the density has a maximum there."], "structure": {"cell": {"a": 3.455, "b": 4.629, "c": 8.051}, "sites": [["Y", "1a", 0, 0, 0], ["Y", "1b", 0, 0.5, 0.5012], ["Ag", "1c", 0.5, 0, 0.3372], ["Ag", "1c", 0.5, 0, 0.6778], ["Ag", "1d", 0.5, 0.5, 0.1558], ["Zn", "1d", 0.5, 0.5, 0.8302]], "relaxed_in": "r²SCAN", "starting_structure": "a calculated one from the Alexandria database"}, "values": {"mean_charges_e": {"Y": 1.66, "Ag": -0.93, "Zn": -0.53}, "charges_of_unlike_sites_e": {"Ag1": -0.87, "Ag2": -1.0, "Ag3": -0.91}, "mean_basin_volumes_Å3": {"Y": 16.7, "Ag": 24.9, "Zn": 20.7}}, "ground_state": {"method": "r²SCAN", "program": "our DFT code", "energy_above_hull_meV_per_atom": 47, "magnetic_order": "none"}, "run_times": {"this_property": ["Our DFT code, r²SCAN single point with Bader charges (6 atoms, 648 k-points): 35 s on 4 vCPUs (AMD EPYC)."]}}